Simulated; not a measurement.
{"formula": "Ca8Pd2In", "space_group": "C2/m", "property": "relaxed structure and formation energy", "method": {"name": "r²SCAN", "program": "dft", "known_error": "On alloys and other crystals with few anions or none in our tests, it missed measured formation enthalpies by 0.05 eV per atom and volumes by 1.5% on average. Its competing phases and elements may have used any of our builds. Put on one zero, their energies agreed within 0.13 meV per atom in nine of ten, but about one magnetic run in fifty ended in another state."}, "notes": ["A learned potential took the relaxation's first steps, and DFT finished it. No distortion of lower symmetry was looked for, except any that an order of spins or orbitals brings, so the crystal may be unstable against one.", "The hull is built from a list of measured and predicted phases of these elements, in the same method. Most of those were relaxed by a learned potential and then loosely by DFT, which in a few left the potential's cell as it was.", "In our tests the cohesive energies of 22 transition metals missed by 0.4 eV per atom on average, and a compound carries its elements' errors in proportion.", "The states at the Fermi level are averaged over about 0.1 eV.", "A label such as Ca1 counts that element's sites, in the structure's order.", "The formation energy is relative to fcc Ca, fcc Pd (ferromagnetic in r²SCAN, unlike the real metal; the moments lower that metal by about 10 meV per Pd atom) and tetragonal In.", "Our list of phases has no other structure of this formula, so none was compared."], "caution": "Some of these results are doubtful; see the notes after them.", "values": {"formation_energy_eV_per_atom": -0.384, "energy_above_hull_meV_per_atom": 64, "cohesive_energy_eV_per_atom": 2.86, "band_gap_eV": 0.0, "states_at_fermi_level_per_eV_per_atom": 0.59, "unenhanced_sommerfeld_coefficient_mJ_per_K2_per_mol_of_atoms": 1.4, "density_g_per_cm3": 3.1, "volume_Å3_per_atom": 31.53, "magnetic_order": "none", "dimensions_of_bonding": 3, "is_polar": false, "nearest_neighbours_Å": {"Ca–Pd": 3.02, "Ca–In": 3.31}, "neighbours": {"Ca1": "2 Pd at 3.02 Å, 1 In at 3.31 Å and 8 Ca (4 at 3.65, 2 at 3.69 and 2 at 3.91 Å)", "Ca2": "2 Pd at 3.10 Å, 1 In at 3.38 Å and 8 Ca at 3.55 to 3.94 Å", "Ca3": "2 Pd at 3.05 and 3.06 Å (108° apart), 8 Ca at 3.47 to 3.94 Å and 2 In at 3.77 and 3.80 Å", "Pd": "8 Ca at 3.02 to 3.10 Å [square antiprism]", "In": "12 Ca at 3.31 to 3.80 Å [cuboctahedron]"}, "lowest_mixture_of_other_formulas": [{"formula": "Ca5Pd2", "space_group": "C2/c", "share_of_atoms": 0.424, "formation_energy_eV_per_atom": -0.484, "structure_is_from": "the Materials Project"}, {"formula": "Ca8In3", "space_group": "P-1", "share_of_atoms": 0.333, "formation_energy_eV_per_atom": -0.423, "structure_is_from": "the Materials Project"}, {"formula": "Ca3Pd", "space_group": "Pnma", "share_of_atoms": 0.242, "formation_energy_eV_per_atom": -0.424, "structure_is_from": "the Materials Project"}], "energy_above_that_mixture_meV_per_atom": 64}, "structure": {"cell": {"a": 9.222, "b": 13.594, "c": 5.703, "beta": 104.02}, "sites": [["Ca", "4g", 0, 0.2435, 0], ["Ca", "4i", 0.3761, 0, 0.1955], ["Ca", "8j", 0.1938, 0.1314, 0.5798], ["Pd", "4h", 0, 0.3165, 0.5], ["In", "2a", 0, 0, 0]], "relaxed_in": "r²SCAN", "before_relaxation": {"source": "a calculated one from the Alexandria database", "space_group": "C2/m", "cell": {"a": 9.209, "b": 13.611, "c": 5.753, "beta": 104.24}, "sites": [["Ca", "4g", 0, 0.2436, 0], ["Ca", "4i", 0.3777, 0, 0.1961], ["Ca", "8j", 0.1951, 0.1311, 0.5813], ["Pd", "4h", 0, 0.3162, 0.5], ["In", "2a", 0, 0, 0]]}}, "notes_on_the_results": {"notes": ["In a separate calculation of its elastic constants at 0 K, a strain lowered the structure's energy, so it came out mechanically unstable. These values are for it undistorted.", "No moments survive from a start with parallel spins."]}, "run_times": {"relaxation_and_ground_state": ["The learned potential PET-MAD, first guess at the structure, which DFT may not use (11 atoms): 15 s on 4 vCPUs (Intel Xeon).", "r²SCAN single point, 2 runs (11 atoms): 24 s (96 k-points, light settings) and 42 s (30 k-points, spin-polarised) on 4 vCPUs (Intel Xeon).", "r²SCAN single point, 2 runs (11 atoms): 7 s (288 k-points) and 25 s (96 k-points, spin-polarised, light settings) on 16 vCPUs.", "r²SCAN relaxation (11 atoms, 128 k-points, 4 steps): 9 s on 16 vCPUs (AMD EPYC).", "r²SCAN single point with band energies (11 atoms, 144 k-points, bands at 186 k-points): 32 s on 16 vCPUs (Intel Xeon).", "Together these used 25 vCPU-minutes."]}}